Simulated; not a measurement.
{"formula": "Mg2Ni3Sn2", "space_group": "R3m", "property": "orbital make-up of the electronic states", "method": {"name": "r²SCAN, with Löwdin's projections of the states", "program": "our DFT code", "known_error": "In our tests on 61 crystals, our DFT code and VASP agreed within 0.05 eV on a centre and 1 point on a share nine times in ten, but another choice of orbitals often changes a share by 10 to 60% of itself, and typically moves a centre by 0.1 eV, or by 0.3 for an early metal's d and 0.7 for a metal's p."}, "notes": ["Our DFT code projects the states on free atoms' orbitals, made orthogonal by Löwdin's method, and our own script averages over energy, so counts and shares are approximate.", "A shell's centre is the mean energy of the middle 80% of its filled states, over all its element's atoms, and its marks are the means around their 10% and 90% points. Its count includes its share of the bonds, so a formally empty shell has one too.", "Energies are from the Fermi level, and states are counted down to −12 eV, or −17 for Sn 5s and Sn 5p. A shell may have gaps between its marks, so its centre is a mean and needn't be a level. Weight in a distant band can pull a mark far out, and the centre too.", "Densities of states are of both spins, and are converged to about 5%, except beside narrow peaks and in dips. Those at the Fermi level are averaged over about 0.1 eV, so beside a steep edge they take in its tail.", "The rest of the states lies in shells that aren't named, such as most elements' outer s, or in no orbital, as between the atoms. Most metals' empty p shells aren't projected on, so their neighbours' counts and shares take in part of that weight.", "These states are calculated without spin–orbit coupling, which would split Sn 5p."], "structure": {"cell": {"a": 4.31, "c": 20.846}, "sites": [["Mg", "3a", 0, 0, 0], ["Mg", "3a", 0, 0, 0.4903], ["Ni", "3a", 0, 0, 0.125], ["Ni", "3a", 0, 0, 0.6166], ["Ni", "3a", 0, 0, 0.8712], ["Sn", "3a", 0, 0, 0.2485], ["Sn", "3a", 0, 0, 0.7438]], "relaxed_in": "r²SCAN", "starting_structure": "a calculated one from the Open Quantum Materials Database"}, "values": {"filled_shells": {"Ni 3d": {"electrons_per_atom": 9.0, "centre_eV": -1.94, "lower_mark_eV": -3.2, "upper_mark_eV": -1.1}, "Sn 5s": {"electrons_per_atom": 1.6, "centre_eV": -8.21, "lower_mark_eV": -9.9, "upper_mark_eV": -4.0}, "Sn 5p": {"electrons_per_atom": 3.5, "centre_eV": -3.55, "lower_mark_eV": -5.9, "upper_mark_eV": -1.0}}, "states_at_the_fermi_level_per_eV_per_atom": 0.49, "mean_states_per_eV_per_atom_in_ranges_from_the_fermi_level": {"−1.5 to 0 eV": 0.78, "−0.3 to 0 eV": 0.47, "0 to 0.3 eV": 0.48, "0 to 1.5 eV": 0.32}, "shares_at_the_fermi_level_percent": {"Ni 3d": 54, "Sn 5p": 29, "Sn 5s": 4, "the rest": 13}, "states_at_the_fermi_level_per_eV_per_atom_of_its_element": {"Ni 3d": 0.62, "Sn 5s": 0.069, "Sn 5p": 0.5}}, "ground_state": {"method": "r²SCAN", "program": "our DFT code", "energy_above_hull_meV_per_atom": 0, "magnetic_order": "none"}, "notes_on_the_results": {"notes": ["Within 1.5 eV of the Fermi level the density of states, per eV and atom and averaged over about 0.1 eV, is highest (2.91) at the lower end of that range. Within 1.5 eV of the Fermi level it is lowest (0.14) at the upper end of that range."]}, "run_times": {"this_property": ["Our DFT code, r²SCAN single point with density of states (7 atoms, 10×10×10 k-mesh, 18×18×18 k-mesh for the density of states): 37 s on 16 vCPUs (AMD EPYC)."]}}